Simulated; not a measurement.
{"formula": "Ca3Cu2Au4", "space_group": "C2/m", "property": "electric field gradients and quadrupole couplings", "method": {"name": "r²SCAN", "program": "dft", "known_error": "These runs use's own PAW data, which differ from the ground state's."}, "notes": ["The gradients are for atoms at rest. Vzz is the tensor's principal value of largest size. A coupling is the size of eQVzz/h, for the isotope's tabulated quadrupole moment Q (Stone, IAEA, INDC(NDS)-0833, 2021). A site's number counts its element's sites in the structure's order.", "Spin–orbit coupling is left out, which can move the gradients at and beside Au. In our tests it moved some heavy elements' by next to nothing, and Bi's in Bi₂Se₃ by over half."], "caution": "Some of these results are doubtful; see the notes after them.", "structure": {"cell": {"a": 10.47, "b": 4.563, "c": 8.572, "beta": 111.32}, "sites": [["Ca", "2a", 0, 0, 0], ["Ca", "4i", 0.3581, 0, 0.3128], ["Cu", "4i", 0.3375, 0, 0.6633], ["Au", "4i", 0.0883, 0, 0.4069], ["Au", "4i", 0.2824, 0, 0.928]], "relaxed_in": "r²SCAN", "starting_structure": "a calculated one from the Alexandria database"}, "values": {"sites": {"Ca1": {"Vzz_1e21_V_per_m2": -1.11, "asymmetry": 0.25, "isotope": "43Ca", "quadrupole_coupling_size_MHz": 1.09, "highest_NQR_line_MHz": 0.233}, "Ca2": {"Vzz_1e21_V_per_m2": -0.16, "asymmetry": 0.4, "isotope": "43Ca", "quadrupole_coupling_size_MHz": 0.158, "highest_NQR_line_MHz": 0.033}, "Cu": {"Vzz_1e21_V_per_m2": 2.36, "asymmetry": 0.63, "isotope": "63Cu", "quadrupole_coupling_size_MHz": 12.6, "highest_NQR_line_MHz": 6.68}, "Au1": {"Vzz_1e21_V_per_m2": 13.3, "asymmetry": 0.19, "Vzz_axis": "at 88° to its shortest bond (to Cu)", "isotope": "197Au", "quadrupole_coupling_size_MHz": 176, "highest_NQR_line_MHz": 88.4}, "Au2": {"Vzz_1e21_V_per_m2": 26.7, "asymmetry": 0.19, "Vzz_axis": "at 81° to its shortest bond (to Cu)", "isotope": "197Au", "quadrupole_coupling_size_MHz": 354, "highest_NQR_line_MHz": 178}}}, "ground_state": {"method": "r²SCAN", "program": "dft", "energy_above_hull_meV_per_atom": 45, "magnetic_order": "none"}, "notes_on_the_results": {"notes": ["By Löwdin's projections in the DFT code, Au1's d orbitals hold 9.74 electrons, and dxy + dx²−y² − (dxz + dyz)/2 − dz² is −0.02, with z along the axis of Vzz; Au2's d orbitals hold 9.73 electrons, and dxy + dx²−y² − (dxz + dyz)/2 − dz² is −0.02, with z along the axis of Vzz. These counts move charge from anions to cations, so they compare only between sites with like neighbours, and to about 0.03 electron. A positive imbalance makes Vzz more positive, but uneven p orbitals, which aren't counted, often outweigh it.", "The gradient at Au1 and Au2 is less sure than the known error says. Those of linear gold(I) were 11 to 38% too small, and those of square-planar gold(III) up to 1.9 mm/s off, most of all where the measured one is near zero.", "At Ca1, Ca2 and Cu, a coarser mesh of k-points may change the gradient by up to a quarter, or by 0.04 × 10²¹ V/m² where it is small."]}, "run_times": {"this_property": ["r²SCAN single point with electric field gradients (9 atoms, 2,268 k-points): 78 s on 16 vCPUs (Intel Xeon).", "r²SCAN single point with electric field gradients on a coarser k-mesh as a check (9 atoms, 980 k-points): 3.6 min on 4 vCPUs (Intel Xeon).", "r²SCAN single point (9 atoms, 480 k-points): 22 s on 16 vCPUs (AMD EPYC).", "Together these used 41 vCPU-minutes."]}}